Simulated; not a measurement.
{"formula": "LiP5", "space_group": "Pna2_1", "property": "lattice thermal conductivity", "of": {"temperature_K": 600}, "method": {"name": "the phonons' Boltzmann equation with three-phonon, four-phonon and isotope scattering, and wave-like tunnelling between branches, on forces from r²SCAN", "program": "The DFT code, phono3py 4.13 and FourPhonon 1.3, with our own scripts for the force constants", "known_error": "In our tests near 300 K, some in PBEsol, crystals that were too anharmonic for this method or had imaginary modes came out at 0.3 to 4 times the measured value."}, "notes": ["An element's sites are numbered in the order in which the structure lists them.", "Wavevectors q are in the reciprocal axes of the conventional cell.", "The remaining notes are on the crystal's structure and ground state.", "The gap in r²SCAN is typically 20 to 30% too narrow, by our tests."], "caution": "Some of these results are doubtful; see the notes after them.", "values": {"conductivity_W_per_m_K": null}, "structure": {"cell": {"a": 10.52, "b": 6.689, "c": 6.588}, "sites": [["Li", "4a", 0.0781, 0.0373, 0], ["P", "4a", 0.0854, 0.5836, 0.3738], ["P", "4a", 0.0927, 0.5953, 0.858], ["P", "4a", 0.1304, 0.1105, 0.6306], ["P", "4a", 0.1915, 0.4459, 0.1154], ["P", "4a", 0.1919, 0.4214, 0.6154]], "relaxed_in": "r²SCAN", "starting_structure": "a measured one from the Crystallography Open Database"}, "ground_state": {"method": "r²SCAN", "program": "dft", "energy_above_hull_meV_per_atom": 13, "magnetic_order": "none"}, "notes_on_the_results": {"notes": ["The conductivity isn't settled, since at 600 K the calculated widths of its phonons are on average 27.3% of their frequencies, counting none as over 100%, and we trust this perturbation theory only up to 8%. Without four-phonon scattering, whose calculated rates are unsure once they are so high, the mean width would be 8.9%. The fitted force constants give no imaginary phonon.", "The solution itself came to 0.56 W/(m K), as a mean over directions. That and the figures below may be far off, and count as no values. In our tests, crystals that were too anharmonic mostly came out at 0.4 to 0.9 times their measured conductivities, but CuI at 4 times. The force constants were fitted to the forces in 70 randomly displaced supercells, with Born charges found by perturbation theory with r²SCAN.", "By direction, the solution came to 0.60 W/(m K) along a, 0.37 along b and 0.70 along c.", "The heat capacity is 2.05 MJ/(m³ K). In displacements as large as classical thermal motion's, the cubic forces are 23% of the harmonic ones. The strongest bonds set that figure, which says little of a loosely held atom. Over all the modes, most of which carry little heat, the phonons' widths are on average 27.3% of their frequencies, and would be 8.9% without four-phonon scattering. Four-phonon collisions make 54% of the scattering of those that carry the heat.", "Half of the heat is carried by phonons below 170 cm⁻¹, and nine tenths below 452, in a spectrum that reaches 493 and whose widest gap runs from 300 to 353. Half is carried by free paths of over 0.52 nm, in modes that hold 3.5% of the heat capacity. Half is carried by phonons that are faster than 1.6 km/s, and half by those that live longer than 0.41 ps. These medians follow whichever modes still carry the heat, so more scattering can raise them.", "By frequency, in steps of 50 cm⁻¹ from zero, the shares of the heat are 33, 6, 8, 19, 11, 4, 0, 1, 8 and 10%. By branch, counted from the lowest at each wavevector, the first 6 carry 10, 22, 3, 1, 1 and 1%, and the other 66 together 62%.", "These are the 8 modes with the largest shares of the heat on this mesh of 245 wavevectors, each with its number of equivalent wavevectors, its frequency, speed and lifetime, and their joint share: branch 2 at q = (1/5, 0, 0), ×2, 25 cm⁻¹, 3.8 km/s, 6.5 ps, 8.5%; branch 2 at q = (0, 0, 1/7), ×2, 28 cm⁻¹, 3.9 km/s, 3.0 ps, 5.0%; branch 2 at q = (1/5, 0, 1/7), ×4, 38 cm⁻¹, 3.4 km/s, 1.2 ps, 2.5%; branch 1 at q = (1/5, 0, 0), ×2, 15 cm⁻¹, 2.3 km/s, 4.8 ps, 2.5%; branch 1 at q = (0, 0, 1/7), ×2, 19 cm⁻¹, 2.5 km/s, 3.0 ps, 2.1%; branch 2 at q = (1/5, 1/7, 0), ×4, 31 cm⁻¹, 3.1 km/s, 1.1 ps, 1.9%; branch 1 at q = (1/5, 1/7, 1/7), ×8, 37 cm⁻¹, 2.9 km/s, 0.56 ps, 1.5%; branch 3 at q = (0, 1/7, 0), ×2, 34 cm⁻¹, 4.6 km/s, 0.58 ps, 1.3%. The modes nearest Γ also stand for the longer waves that the mesh misses, so their shares, and those of the lowest frequencies, depend on the mesh. The four-phonon rates are sampled at random, so the lifetime and share of a mode that is scattered mostly that way can be far off.", "It would be 62% higher without four-phonon scattering, the same with one isotope of each element, and the same by relaxation times. Tunnelling between modes gives 77% of it, or 0.43 W/(m K), which is left out of the shares of the heat above. Our own correction for the longest sound waves, which phono3py's mesh samples poorly, gives 3% of the conductivity. In grains of 100 nm, whose walls scatter every phonon, it is 0.55 W/(m K), or 98% as much. That includes 0.43 W/(m K) of tunnelling, which was calculated again with the walls' scattering added to the modes' widths. Of the heat in those grains, tunnelling aside, half is carried below 176 cm⁻¹ and nine tenths below 455, and the lowest three branches carry 33%. With tunnelling, the conductivity within such a grain is 0.59 W/(m K) along a, 0.37 along b and 0.70 along c. Tunnelling isn't calculated again for the mean values without four-phonon scattering and with one isotope of each element, but is held at 0.43 W/(m K).", "By the fitted force constants, the lowest optical mode at Γ is 53 cm⁻¹, with 56% of its kinetic energy on P (19% on P2 and 15% on P4) and 44% on Li; and the lowest mode of the waves that double the cell, at q = (1/2, 0, 0), is 37 cm⁻¹, moving the atoms mostly along b, with 92% of its kinetic energy on P (21% on P3 and 20% on P5). Under 40 cm⁻¹ the fit can be off by tens of cm⁻¹, and can hide a weak instability. A mode can be low because its atoms are heavy, so these shares needn't show which atom is held most loosely.", "At 600 K its phonons are strongly damped. Heat then also shifts their frequencies, which is left out, and can change the value by a third or more.", "A separate calculation of its harmonic spectrum, by frozen waves, found no imaginary mode at its own wavevectors."]}, "run_times": {"this_property": ["Drawing of randomly displaced supercells: 3 s on 4 vCPUs (AMD EPYC).", "r²SCAN single point, 74 runs: from 7 s (96 atoms, 4 k-points) to 39 s (120 atoms, 12 k-points) on 16 vCPUs (AMD EPYC), summing to 18 min.", "r²SCAN DFPT permittivity and Born charges with their ground state (24 atoms, 36 k-points, further k-points of its own for the field's response): 72 s on 16 vCPUs (AMD EPYC).", "phono3py and FourPhonon, phonon Boltzmann transport with three-phonon scattering and randomly sampled four-phonon processes, after a fit of force constants to given forces (24 atoms, 245 three-phonon q-points): 5.7 min on 16 vCPUs (AMD EPYC).", "Together these used 6.7 vCPU-hours."]}}